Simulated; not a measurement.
{"formula": "Hf2Mn3Co", "space_group": "R-3m", "property": "relaxed structure and formation energy", "method": {"name": "r²SCAN", "program": "dft", "known_error": "On magnetic metals in our tests, it missed measured formation enthalpies by 0.08 eV per atom and volumes by 2% on average. Its competing phases and elements may have used any of our builds. Put on one zero, their energies agreed within 0.13 meV per atom in nine of ten, but about one magnetic run in fifty ended in another state."}, "notes": ["A learned potential took the relaxation's first steps, and DFT finished it. No distortion of lower symmetry was looked for, except any that an order of spins or orbitals brings, so the crystal may be unstable against one.", "The values with spin–orbit coupling rest on a further run, with no atom moved and the spins started along c. All the others leave it out.", "The hull is built from a list of measured and predicted phases of these elements, in the same method. Most of those were relaxed by a learned potential and then loosely by DFT, which in a few left the potential's cell as it was.", "In our tests the cohesive energies of 22 transition metals missed by 0.4 eV per atom on average, and a compound carries its elements' errors in proportion.", "The states at the Fermi level are averaged over about 0.1 eV.", "The formation energy is relative to hcp Hf, antiferromagnetic δ-Mn (lower in r²SCAN than its usual form) and ferromagnetic fcc Co (lower in r²SCAN than its usual form).", "Our list of phases has no other structure of this formula, so none was compared.", "r²SCAN puts the magnetic metals Cr, Fe and Co too low in energy beside many of their compounds, so one that has been made can seem unstable, most of all where that element is among its competing phases. In our tests, the formation energies of CoSb, Co₂P, Zr₂Co, HfCo₂, FeGe, FeSi and Cr₃Si lay about 0.1 to 0.2 eV per atom above measured ones, but those of Pt's alloys with Cr or Fe (CrPt₃, FePt, FePt₃ and Fe₃Pt) lay about as far below.", "r²SCAN can give a metal moments that are too large, or that the real one lacks, and can choose the wrong order.", "r²SCAN's large moments on Mn made several metals' volumes over 5% too large in our tests."], "caution": "Some of these results are doubtful; see the notes after them.", "values": {"formation_energy_eV_per_atom": -0.215, "energy_above_hull_meV_per_atom": 36, "cohesive_energy_eV_per_atom": 4.74, "band_gap_eV": 0.0, "states_at_fermi_level_per_eV_per_atom": 0.4, "unenhanced_sommerfeld_coefficient_mJ_per_K2_per_mol_of_atoms": 0.94, "density_g_per_cm3": 10.47, "volume_Å3_per_atom": 15.35, "magnetic_order": "ferrimagnetic", "kind_of_order_is_decided_in_this_method": false, "net_moment_μB_per_formula_unit": 8.01, "formation_energy_with_spin_orbit_eV_per_atom": -0.219, "band_gap_with_spin_orbit_eV": 0.0, "states_at_fermi_level_with_spin_orbit_per_eV_per_atom": 0.42, "dimensions_of_bonding": 3, "is_polar": false, "nearest_neighbours_Å": {"Mn–Co": 2.5, "Hf–Mn": 2.92}, "neighbours": {"Hf": "9 Mn (3 at 2.92 and 6 at 2.98 Å), 4 Hf (1 at 3.01 and 3 at 3.14 Å) and 3 Co at 3.01 Å", "Mn": "2 Co at 2.50 Å, 4 Mn at 2.57 Å and 6 Hf (2 at 2.92 and 4 at 2.98 Å) [icosahedron]", "Co": "6 Mn at 2.50 Å and 6 Hf at 3.01 Å [icosahedron]"}, "lowest_mixture_of_other_formulas": [{"formula": "HfMn2", "space_group": "P6_3/mmc", "share_of_atoms": 0.625, "formation_energy_eV_per_atom": -0.192, "structure_is_from": "the Materials Project"}, {"formula": "HfCo", "space_group": "Pm-3m", "share_of_atoms": 0.25, "formation_energy_eV_per_atom": -0.412, "structure_is_from": "the Materials Project"}, {"formula": "Mn2Co", "space_group": "I4/mmm", "share_of_atoms": 0.125, "formation_energy_eV_per_atom": -0.227, "structure_is_from": "our own calculations"}], "energy_above_that_mixture_meV_per_atom": 36}, "structure": {"cell": {"a": 5.146, "c": 12.048}, "sites": [["Hf", "6c", 0, 0, 0.3751], ["Mn", "9d", 0.5, 0, 0.5], ["Co", "3a", 0, 0, 0]], "relaxed_in": "r²SCAN", "before_relaxation": {"source": "a guess, made by putting other elements into a known structure and scaling its cell", "space_group": "R-3m", "cell": {"a": 4.797, "c": 12.655}, "sites": [["Hf", "6c", 0, 0, 0.3798], ["Mn", "9d", 0.5, 0, 0.5], ["Co", "3a", 0, 0, 0]]}}, "notes_on_the_results": {"notes": ["The relaxed crystal is itself among the listed phases, one from Alexandria.", "The magnetic order is undecided, since the lowest states are too close to rank with confidence."]}, "run_times": {"relaxation_and_ground_state": ["The learned potential PET-OMat, first guess at the structure, which DFT may not use (6 atoms): 12 s on 4 vCPUs (AMD EPYC).", "r²SCAN single point, 4 runs (6 atoms, spin-polarised): from 32 s (5×5×5 k-mesh) to 74 s (8×8×8 k-mesh, light settings) on 4 vCPUs (Intel Xeon), summing to 3.1 min.", "r²SCAN relaxation, 5 runs (spin-polarised): from 10 s (6 atoms, 432 k-points, 2 steps) to 42 s (12 atoms, 240 k-points, 7 steps) on 16 vCPUs (AMD EPYC), summing to 1.8 min.", "r²SCAN single point, 13 runs (spin-polarised): from 14 s (6 atoms, 7×7×7 k-mesh, light settings) to 1.8 min (12 atoms, 256 k-points, light settings) on 4 vCPUs (Intel Xeon), summing to 7.6 min.", "r²SCAN single point, 8 runs (spin-polarised): from 12 s (12 atoms, 256 k-points, light settings) to 41 s (12 atoms, 512 k-points) on 16 vCPUs, summing to 3.3 min.", "r²SCAN single point with band energies (6 atoms, 1,024 k-points, bands at 247 k-points, spin-polarised): 10 s on 16 vCPUs (AMD EPYC).", "r²SCAN single point with density of states (6 atoms, 6×6×6 k-mesh, 12×12×12 k-mesh for the density of states, spin-polarised): 9 s on 16 vCPUs (AMD EPYC).", "r²SCAN+SOC single point with density of states (6 atoms, 6×6×6 k-mesh, 12×12×12 k-mesh for the density of states): 18 s on 16 vCPUs (AMD EPYC).", "Together these used 2.3 vCPU-hours."]}}